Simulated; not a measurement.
{"material": "amorphous SiO₂/largely crystalline HfO₂ with an oxide layer of 75% Be and 25% In", "family": "dipole layers between amorphous silica and largely crystalline hafnia", "design": {"dopant": "In", "codopant": "Be", "share": 75}, "added_cations_1e14_per_cm2": {"Be": 5.44, "In": 1.81}, "method": "Learned potentials made this structure. NEP89 quenched the two films, and PET-MAD relaxed them, and then, with every mass set to 25 u, melted the middle of the stack at 5000 K, held it at 3200 K for 4.5 ps, cooled it to 1400 K in 9 ps and then to 100 K, and relaxed it. r²SCAN at 500 eV (PAW, Γ point, dipole correction) then relaxed it for up to 12 steps, towards 0.12 eV/Å. Atoms tagged 0 stayed where the potentials put them, and those tagged 2 moved as one body. The undoped stacks' and crystalline oxides' values were calculated beforehand in the DFT code, with the same PAW files. A threshold shift is the vacuum step of a blank, which is the same stack with a layer of HfO₂, less this stack's.", "check_against_measurements": "This method missed its check: for six elements, differences between mean shifts were 0.32 V off, where 0.25 was allowed and predicting no change gives 0.44. That supports a large change's direction, and not its size. The other quantities are unchecked. No measured shift was compared for Be. No measured shift was compared for In.", "limits": "There is no silicon channel, gate metal or fixed charge, and the layer was put at the interface by hand. The potentials have no explicit long-range electrostatics. PET-MAD's energies favour large dipoles more than r²SCAN's do, so it probably exaggerates differences between layers. The slab's free faces can set its gap. The melt's height is fixed by an assumed volume for each oxide, which the added thickness mostly repeats.", "note": "This is one small glass. Its step scatters from glass to glass by 0.6 to 1.2 V, depending on the layer, so only the mean of many is a prediction. A state's shares are as the DFT code divides it among the atoms, and another division would give other shares.", "zero_of_the_shifts": "The blank only adds HfO₂ to HfO₂, which should shift nothing, yet its vacuum step lies 0.26 ± 0.05 V from that of the stack with no layer, for an unknown cause. So the zero of these shifts is unsure by about that much, and those from the blank were mostly more negative than the measured ones.", "threshold_shift_of_all_cells_V": {"mean": 0.143, "standard_error": 0.076, "cells": 128, "mean_from_the_stack_with_no_layer": 0.407}, "r2SCAN": {"vacuum_step_hafnia_less_silica_eV": -0.7, "slab_gap_eV": 3.44, "highest_filled_state_shares": {"O": 0.96, "Si": 0.0, "Hf": 0.04, "In": 0.0, "Be": 0.0}, "lowest_empty_state_shares": {"O": 0.52, "Si": 0.01, "Hf": 0.17, "In": 0.3, "Be": 0.01}, "threshold_shift_V": -0.801, "largest_force_left_eV_per_angstrom": 0.092, "dopants": {"Be": {"effective_coordination_number": 3.32, "oxygen_bond_angstrom": 1.584, "share_of_its_oxygens_on_Si": 0.53, "share_of_its_oxygens_on_Hf": 0.59}, "In": {"effective_coordination_number": 4.98, "oxygen_bond_angstrom": 2.189, "share_of_its_oxygens_on_Si": 0.25, "share_of_its_oxygens_on_Hf": 0.83}}, "Si_O_Si_bridges": 40, "oxygens_on_one_Si": 16, "O_O_bonds": 0}, "structure_from_the_learned_potentials": {"cell_angstrom": [10.5, 10.5, 28.0], "elements": "O Si O O O O Si O O O Si O O O Si O O Si O Si O Si O O O Si O Si Si O Si Si O O O O Si O O O O O Si O O O O O Si Si Si Si O O O O O O O O Si O O Si Si Si O O Si O Si O O Hf O Hf Hf Hf Hf O Hf O Hf Hf O O Hf O Hf O Hf O Hf O O Hf O O O Hf O Hf O O O O O O O O O O Hf O O O O O O O O O O O Hf Hf Hf O Hf O O Hf O O O O Hf O Hf O Hf O O O In Be O Be Be O O O Be O Be Be O O O In O", "tags": "01010000100110100100010101110100001000111101111011010101101111101001001111221122122112121211222211111221222112212122211112221221111212111222212111111111111111111", "positions_angstrom": [[2.121, 7.28, 5.236], [6.588, 9.417, 9.7], [10.264, 1.556, 7.971], [1.303, 5.491, 14.483], [2.691, 8.242, 7.726], [8.355, 8.876, 6.791], [4.831, 10.38, 6.12], [0.05, 10.174, 6.01], [2.587, 9.185, 11.405], [6.27, 8.581, 8.359], [0.687, 0.964, 6.748], [6.239, 0.509, 9.598], [1.334, 2.71, 10.093], [10.127, 7.461, 5.607], [0.798, 9.696, 16.074], [0.096, 8.623, 8.023], [5.405, 4.219, 6.386], [4.751, 4.641, 9.879], [1.073, 3.748, 7.576], [0.381, 2.865, 8.73], [3.674, 9.359, 5.542], [8.856, 3.483, 10.645], [3.021, 3.514, 5.713], [8.248, 9.838, 12.541], [0.8, 4.905, 5.252], [7.185, 0.425, 13.052], [7.877, 1.328, 14.206], [3.519, 2.417, 13.306], [0.868, 6.426, 5.82], [5.282, 3.109, 10.179], [1.425, 3.586, 6.001], [3.498, 0.993, 8.343], [4.831, 1.484, 5.646], [4.603, 10.494, 7.712], [5.812, 8.696, 10.918], [6.742, 6.724, 6.629], [9.913, 8.779, 6.561], [4.023, 2.496, 7.945], [3.299, 0.761, 9.942], [3.119, 4.622, 9.805], [9.592, 2.511, 11.677], [8.258, 4.783, 11.411], [6.857, 8.356, 6.873], [5.126, 5.588, 11.137], [1.684, 7.111, 12.627], [9.756, 3.854, 9.346], [8.043, 7.323, 11.913], [1.055, 6.288, 7.439], [1.404, 8.077, 11.355], [8.288, 5.817, 12.654], [1.317, 7.613, 8.329], [8.784, 8.769, 11.46], [0.813, 2.128, 5.598], [10.364, 8.602, 11.489], [2.126, 0.716, 7.49], [6.541, 1.416, 11.947], [3.548, 0.875, 12.696], [6.137, 9.443, 5.877], [7.702, 2.641, 9.905], [1.47, 7.342, 9.907], [2.66, 0.306, 11.406], [1.051, 4.798, 11.697], [3.184, 3.294, 11.99], [5.452, 5.758, 6.999], [6.377, 1.917, 10.407], [3.242, 7.932, 6.208], [4.287, 6.706, 6.393], [1.2, 8.599, 14.963], [4.372, 2.923, 6.402], [5.309, 5.519, 8.606], [2.158, 3.979, 10.938], [8.193, 9.212, 10.027], [7.363, 2.306, 18.113], [5.778, 7.101, 12.084], [2.575, 3.356, 20.743], [4.325, 4.77, 21.228], [6.281, 6.209, 18.668], [8.271, 4.105, 17.266], [4.325, 10.017, 21.242], [6.079, 5.882, 20.948], [2.488, 0.6, 18.743], [9.574, 3.352, 20.747], [0.825, 4.767, 21.228], [1.017, 5.968, 17.42], [7.336, 3.331, 15.465], [2.575, 0.63, 20.946], [9.34, 8.603, 18.601], [4.324, 8.643, 22.714], [3.887, 8.715, 17.228], [7.821, 3.394, 22.701], [0.879, 2.55, 15.917], [4.506, 5.005, 19.083], [9.576, 2.101, 22.33], [2.574, 8.604, 20.759], [4.322, 3.398, 22.699], [0.826, 10.016, 21.242], [9.856, 2.718, 17.369], [7.817, 7.473, 18.584], [7.937, 10.359, 19.111], [5.548, 4.561, 15.308], [2.615, 7.108, 16.674], [7.827, 4.768, 21.232], [0.825, 6.202, 22.759], [5.226, 7.494, 17.693], [4.326, 0.959, 22.759], [6.072, 3.358, 20.744], [6.073, 8.605, 20.759], [0.575, 0.1, 19.196], [7.833, 4.805, 19.062], [0.826, 0.958, 22.76], [0.828, 3.396, 22.699], [5.513, 0.272, 16.916], [2.575, 7.349, 22.338], [0.714, 0.683, 15.44], [7.831, 6.202, 22.762], [9.575, 0.625, 20.951], [6.077, 0.63, 20.948], [9.8, 5.336, 16.436], [5.969, 10.217, 13.904], [2.417, 2.897, 14.425], [0.33, 7.359, 18.567], [9.576, 5.88, 20.944], [9.573, 8.601, 20.757], [4.325, 6.203, 22.758], [5.964, 1.045, 18.689], [7.824, 10.015, 21.244], [6.076, 2.106, 22.329], [4.671, 3.45, 16.627], [3.244, 3.714, 18.195], [3.956, 8.948, 15.284], [1.428, 4.738, 18.893], [2.576, 2.106, 22.328], [4.203, 9.937, 19.006], [2.574, 5.882, 20.943], [4.449, 7.866, 13.274], [9.899, 3.378, 14.73], [2.692, 7.325, 14.539], [7.826, 0.956, 22.764], [9.577, 7.348, 22.338], [0.825, 8.643, 22.714], [6.077, 7.351, 22.34], [2.079, 9.811, 17.196], [7.82, 8.642, 22.715], [6.644, 5.39, 16.793], [5.997, 1.5, 15.406], [4.832, 9.18, 14.067], [1.169, 0.749, 11.707], [0.83, 5.734, 12.924], [10.185, 5.024, 14.84], [6.859, 5.795, 13.46], [9.653, 5.785, 13.477], [9.912, 9.384, 16.84], [0.397, 1.919, 11.348], [3.858, 5.473, 14.687], [8.523, 2.69, 14.612], [2.529, 4.549, 14.966], [4.98, 2.751, 14.007], [1.974, 2.083, 17.619], [2.108, 4.302, 16.487], [9.348, 1.497, 18.922], [4.181, 1.984, 18.936]]}, "structure_after_r2SCAN": {"cell_angstrom": [10.5, 10.5, 28.0], "elements": "O Si O O O O Si O O O Si O O O Si O O Si O Si O Si O O O Si O Si Si O Si Si O O O O Si O O O O O Si O O O O O Si Si Si Si O O O O O O O O Si O O Si Si Si O O Si O Si O O Hf O Hf Hf Hf Hf O Hf O Hf Hf O O Hf O Hf O Hf O Hf O O Hf O O O Hf O Hf O O O O O O O O O O Hf O O O O O O O O O O O Hf Hf Hf O Hf O O Hf O O O O Hf O Hf O Hf O O O In Be O Be Be O O O Be O Be Be O O O In O", "tags": "01010000100110100100010101110100001000111101111011010101101111101001001111221122122112121211222211111221222112212122211112221221111212111222212111111111111111111", "positions_angstrom": [[2.121, 7.28, 5.236], [6.623, 9.433, 9.681], [10.264, 1.556, 7.971], [1.362, 5.472, 14.414], [2.691, 8.242, 7.726], [8.355, 8.876, 6.791], [4.831, 10.38, 6.12], [0.05, 10.174, 6.01], [2.599, 9.194, 11.364], [6.27, 8.581, 8.359], [0.687, 0.964, 6.748], [6.262, 0.519, 9.563], [1.348, 2.696, 10.067], [10.127, 7.461, 5.607], [0.887, 9.715, 15.948], [0.096, 8.623, 8.023], [5.405, 4.219, 6.386], [4.755, 4.635, 9.87], [1.073, 3.748, 7.576], [0.381, 2.865, 8.73], [3.674, 9.359, 5.542], [8.86, 3.478, 10.601], [3.021, 3.514, 5.713], [8.298, 9.83, 12.495], [0.8, 4.905, 5.252], [7.248, 0.429, 13.01], [7.964, 1.307, 14.164], [3.601, 2.419, 13.223], [0.868, 6.426, 5.82], [5.311, 3.114, 10.159], [1.425, 3.586, 6.001], [3.498, 0.993, 8.343], [4.831, 1.484, 5.646], [4.603, 10.494, 7.712], [5.872, 8.71, 10.907], [6.742, 6.724, 6.629], [9.913, 8.779, 6.561], [4.023, 2.496, 7.945], [3.308, 0.768, 9.934], [3.125, 4.621, 9.758], [9.585, 2.473, 11.606], [8.27, 4.768, 11.388], [6.857, 8.356, 6.873], [5.115, 5.58, 11.131], [1.723, 7.093, 12.564], [9.78, 3.886, 9.329], [8.098, 7.318, 11.833], [1.055, 6.288, 7.439], [1.428, 8.081, 11.326], [8.339, 5.831, 12.604], [1.317, 7.613, 8.329], [8.818, 8.776, 11.405], [0.813, 2.128, 5.598], [10.398, 8.621, 11.44], [2.126, 0.716, 7.49], [6.641, 1.437, 11.894], [3.605, 0.863, 12.658], [6.137, 9.443, 5.877], [7.716, 2.667, 9.814], [1.482, 7.32, 9.893], [2.678, 0.312, 11.398], [1.075, 4.76, 11.672], [3.235, 3.268, 11.898], [5.452, 5.758, 6.999], [6.417, 1.927, 10.364], [3.242, 7.932, 6.208], [4.287, 6.706, 6.393], [1.251, 8.582, 14.861], [4.372, 2.923, 6.402], [5.309, 5.519, 8.606], [2.182, 3.964, 10.895], [8.235, 9.232, 9.971], [7.41, 2.27, 17.899], [5.828, 7.091, 12.037], [2.675, 3.293, 20.593], [4.425, 4.707, 21.079], [6.373, 6.205, 18.546], [8.327, 4.081, 17.133], [4.424, 9.954, 21.093], [6.179, 5.819, 20.799], [2.579, 0.579, 18.609], [9.674, 3.289, 20.597], [0.924, 4.704, 21.079], [1.112, 5.946, 17.295], [7.422, 3.378, 15.288], [2.674, 0.567, 20.797], [9.438, 8.592, 18.447], [4.424, 8.58, 22.564], [3.997, 8.716, 17.107], [7.921, 3.332, 22.552], [0.97, 2.549, 15.806], [4.593, 4.977, 18.933], [9.676, 2.038, 22.181], [2.674, 8.541, 20.609], [4.421, 3.335, 22.55], [0.926, 9.953, 21.093], [9.92, 2.687, 17.226], [7.938, 7.435, 18.418], [8.032, 10.334, 18.969], [5.628, 4.573, 15.175], [2.725, 7.098, 16.563], [7.927, 4.705, 21.082], [0.924, 6.139, 22.61], [5.35, 7.504, 17.552], [4.425, 0.896, 22.609], [6.172, 3.295, 20.595], [6.172, 8.542, 20.609], [0.673, 0.044, 19.053], [7.915, 4.771, 18.927], [0.925, 0.895, 22.611], [0.928, 3.333, 22.55], [5.566, 0.242, 16.803], [2.675, 7.286, 22.188], [0.85, 0.696, 15.295], [7.93, 6.139, 22.613], [9.674, 0.562, 20.802], [6.177, 0.567, 20.799], [9.882, 5.309, 16.336], [6.011, 10.238, 13.826], [2.506, 2.91, 14.329], [0.444, 7.381, 18.387], [9.676, 5.817, 20.795], [9.673, 8.538, 20.608], [4.425, 6.14, 22.608], [6.044, 1.018, 18.572], [7.923, 9.952, 21.095], [6.175, 2.043, 22.18], [4.767, 3.401, 16.47], [3.34, 3.682, 18.064], [4.002, 8.975, 15.168], [1.504, 4.721, 18.769], [2.676, 2.043, 22.178], [4.296, 9.912, 18.883], [2.674, 5.819, 20.794], [4.501, 7.88, 13.182], [9.983, 3.371, 14.61], [2.77, 7.331, 14.459], [7.925, 0.894, 22.614], [9.676, 7.285, 22.188], [0.925, 8.58, 22.564], [6.177, 7.288, 22.19], [2.179, 9.815, 17.054], [7.92, 8.579, 22.566], [6.7, 5.369, 16.685], [6.064, 1.55, 15.352], [4.885, 9.205, 13.963], [1.203, 0.78, 11.736], [0.884, 5.728, 12.877], [10.257, 5.004, 14.762], [6.91, 5.819, 13.412], [9.705, 5.8, 13.418], [9.985, 9.464, 16.714], [0.42, 1.924, 11.328], [3.927, 5.472, 14.569], [8.607, 2.686, 14.492], [2.616, 4.551, 14.861], [5.067, 2.768, 13.875], [2.026, 2.075, 17.524], [2.219, 4.294, 16.379], [9.455, 1.443, 18.761], [4.272, 1.962, 18.795]]}, "run_times": ["melt and quench of 2 cells with the learned potential PET-MAD, 64 runs (161 atoms): 4,097 to 6,039 s each on 4 vCPUs (AMD EPYC).", "r²SCAN relaxation, 128 runs (161 atoms): 120 to 942 s each on 16 vCPUs (AMD EPYC, Intel Xeon).", "HSE06 single point, 4 runs (161 atoms): 430 to 622 s each on 16 vCPUs (AMD EPYC)."]}